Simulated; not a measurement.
{"formula": "CaLa3P4", "space_group": "Pm-3m", "property": "relaxed structure and formation energy", "method": {"name": "r²SCAN+rVV10", "program": "dft"}, "notes": ["A learned potential took the relaxation's first steps, and DFT finished it. No distortion of lower symmetry was looked for, except any that an order of spins or orbitals brings, so the crystal may be unstable against one.", "The hull is built from a list of measured and predicted phases of these elements, in the same method. Most of those were relaxed by a learned potential and then loosely by DFT, which in a few left the potential's cell as it was.", "The states at the Fermi level are averaged over about 0.1 eV.", "A label such as P1 counts that element's sites, in the structure's order.", "Our list of phases has no other structure of this formula, so none was compared."], "structure": {"cell": {"a": 6.004}, "sites": [["Ca", "1a", 0, 0, 0], ["La", "3c", 0, 0.5, 0.5], ["P", "1b", 0.5, 0.5, 0.5], ["P", "3d", 0.5, 0, 0]], "relaxed_in": "r²SCAN+rVV10", "before_relaxation": {"source": "a calculated one from the Alexandria database", "space_group": "Pm-3m", "cell": {"a": 6.004}, "sites": [["Ca", "1a", 0, 0, 0], ["La", "3c", 0, 0.5, 0.5], ["P", "1b", 0.5, 0.5, 0.5], ["P", "3d", 0.5, 0, 0]]}}, "values": {"formation_energy_eV_per_atom": -1.577, "energy_above_hull_meV_per_atom": 109, "cohesive_energy_eV_per_atom": 5.21, "band_gap_eV": 0.0, "states_at_fermi_level_per_eV_per_atom": 0.68, "unenhanced_sommerfeld_coefficient_mJ_per_K2_per_mol_of_atoms": 1.61, "density_g_per_cm3": 4.46, "volume_Å3_per_atom": 27.05, "magnetic_order": "none", "dimensions_of_bonding": 3, "is_polar": false, "nearest_neighbours_Å": {"Ca–P": 3.0, "La–P": 3.0}, "neighbours": {"Ca": "6 P at 3.00 Å [CaP₆ octahedron]", "La": "6 P at 3.00 Å [LaP₆ octahedron]", "P1": "6 La at 3.00 Å", "P2": "2 Ca at 3.00 Å and 4 La at 3.00 Å"}, "lowest_mixture_of_other_formulas": [{"formula": "LaP", "space_group": "Fm-3m", "share_of_atoms": 0.75, "formation_energy_eV_per_atom": -1.819, "structure_is_from": "the Materials Project"}, {"formula": "CaP", "space_group": "P-62m", "share_of_atoms": 0.25, "formation_energy_eV_per_atom": -1.288, "structure_is_from": "the Materials Project"}], "energy_above_that_mixture_meV_per_atom": 109}, "notes_on_the_results": {"notes": ["Through its 6 P, Ca shares edges with 12 La, and corners with 6 Ca (Ca–P–Ca 180°). Through its 6 P, La shares edges with 4 Ca and 8 La, and corners with 6 La (La–P–La 180°).", "The formation energy is relative to fcc Ca, double hcp La and black P (measured enthalpies usually start from red P or else from white P, which lies higher).", "No lower state came from starting with parallel or opposed spins."], "on_the_method": {"known_error": "On compounds with a large volume per atom in our tests, it missed measured formation enthalpies by 0.06 eV per atom and volumes by 1.7% on average. Its competing phases and elements may have used any of our builds. Put on one zero, their energies agreed within 0.13 meV per atom in nine of ten, but about one magnetic run in fifty ended in another state."}}, "run_times": {"relaxation_and_ground_state": ["The learned potential PET-MAD, first guess at the structure, which DFT may not use (8 atoms): 13 s on 4 vCPUs (Intel Xeon).", "r²SCAN+rVV10 single point, 7 runs (8 atoms): from 7 s (256 k-points, light settings) to 15 s (256 k-points, spin-polarised, light settings) on 4 vCPUs (AMD EPYC), summing to 74 s.", "r²SCAN+rVV10 single point, 2 runs (16 atoms, 128 k-points, spin-polarised, light settings): 9 to 11 s each on 16 vCPUs (AMD EPYC).", "r²SCAN+rVV10 relaxation (8 atoms, 256 k-points, 4 steps): 8 s on 16 vCPUs (AMD EPYC).", "r²SCAN+rVV10 single point with band energies (8 atoms, 256 k-points, bands at 72 k-points): 14 s on 4 vCPUs (AMD EPYC).", "Together these used 14 vCPU-minutes."]}}